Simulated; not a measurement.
{"formula": "C9H9CrNO7", "space_group": "Cc", "property": "spin–orbit splittings at the band edges", "method": {"name": "r²SCAN with spin–orbit coupling", "program": "dft", "known_error": "In our tests on 11 semiconductors with no atom heavier than tellurium, r²SCAN's split-off energies were typically 5% under the measured ones (in Carrier and Wei, arXiv:cond-mat/0403409), while its gaps are usually too narrow, and its spin splittings have had only one test against measurement (Sakano et al., arXiv:1205.3005)."}, "notes": ["The bands, and so the gap, were made self-consistent with spin–orbit coupling, with no atom moved.", "Coordinates of k are in the reciprocal axes of the conventional cell.", "The remaining notes are on the crystal's structure and ground state.", "In a crystal of molecules, the gap in r²SCAN+rVV10 was typically 35 to 45% narrower than by G₀W₀ in our tests."], "values": {"r²SCAN_gap_without_the_coupling_eV": 2.86, "r²SCAN_gap_with_the_coupling_eV": 2.86, "valence_top_at": "zone-boundary point k = (0, 1, 0)", "conduction_bottom_at": "Γ", "valence_spin_splitting_meV": 0, "valence_spin_splitting_coefficient_α_eV_Å": "under 0.05", "conduction_spin_splitting_meV": 0, "conduction_spin_splitting_coefficient_α_eV_Å": "under 0.05"}, "structure": {"cell": {"a": 12.717, "b": 15.052, "c": 6.683, "beta": 115.96}, "sites": [["N", "4a", -0.0022, 0.088, 0.0001], ["H", "4a", 0.0252, 0.3888, 0.7869], ["H", "4a", 0.022, 0.036, 0.1087], ["H", "4a", 0.053, 0.4111, 0.5556], ["H", "4a", 0.0864, 0.1909, 0.9245], ["H", "4a", 0.1498, 0.1569, 0.2055], ["H", "4a", 0.3374, 0.0717, 0.813], ["H", "4a", 0.3842, -0.0027, 0.0413], ["H", "4a", 0.4631, 0.439, 0.3453], ["H", "4a", 0.478, 0.187, 0.0608], ["Cr", "4a", 0.3636, 0.3342, 0.5403], ["C", "4a", 0.106, 0.1334, 0.0345], ["C", "4a", 0.1879, 0.0746, 0.9852], ["C", "4a", 0.2512, 0.2666, 0.5697], ["C", "4a", 0.2688, 0.4354, 0.4933], ["C", "4a", 0.2904, 0.3158, 0.2276], ["C", "4a", 0.3758, 0.0673, 0.9945], ["C", "4a", 0.4284, 0.3616, 0.8441], ["C", "4a", 0.4518, 0.228, 0.5957], ["C", "4a", 0.4895, 0.1168, 0.1067], ["O", "4a", 0.1591, 0.0055, 0.8811], ["O", "4a", 0.1817, 0.2217, 0.5869], ["O", "4a", 0.2078, 0.4948, 0.4707], ["O", "4a", 0.2409, 0.3073, 0.0387], ["O", "4a", 0.2941, 0.1094, 0.0641], ["O", "4a", 0.4602, 0.3803, 0.0287], ["O", "4a", 0.4997, 0.1609, 0.634]], "relaxed_in": "r²SCAN+rVV10", "starting_structure": "a measured one from the Crystallography Open Database"}, "ground_state": {"method": "r²SCAN+rVV10", "program": "dft", "energy_above_hull_meV_per_atom": 318, "magnetic_order": "none"}, "notes_on_the_results": {"notes": ["Without the coupling, neither edge is a threefold level that lies clear of the other bands, so no split-off energy is given.", "Spins at the valence edge: the band's two branches lie within 1 meV of each other. Near the zone-boundary point k = (0, 1, 0) they have no splitting that is linear in k, or one with a coefficient under 0.05 eV Å. The fit gives about 0.018, which is too small to be resolved here.", "Spins at the conduction edge: the band's two branches lie within 1 meV of each other. Near Γ they have no splitting that is linear in k, or one with a coefficient under 0.05 eV Å. The fit gives about 0.007, which is too small to be resolved here.", "The remaining notes are on the crystal's structure and ground state.", "Its volume ends 6% smaller than in the measured structure from which it began. The calculation leaves out thermal and zero-point expansion."]}, "run_times": {"this_property": ["r²SCAN single point, 2 runs (54 atoms): 21 s (18 k-points) and 25 s (72 k-points) on 16 vCPUs (Intel Xeon).", "r²SCAN single point with band energies, 2 runs (54 atoms, 18 k-points): 22 s (bands at 18 k-points) and 42 s (bands at 60 k-points) on 16 vCPUs (Intel Xeon).", "r²SCAN+SOC single point with band energies (54 atoms, 18 k-points, with a search for the band edges over many further k-points): 4.5 min on 16 vCPUs (Intel Xeon).", "Together these used 1.7 vCPU-hours."]}}